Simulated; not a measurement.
{"material": "amorphous SiO₂/largely crystalline HfO₂ with an oxide layer of 50% B and 50% Dy", "family": "dipole layers between amorphous silica and largely crystalline hafnia", "design": {"dopant": "B", "codopant": "Dy", "share": 50}, "added_cations_1e14_per_cm2": {"B": 3.63, "Dy": 3.63}, "method": "Learned potentials made this structure. NEP89 quenched the two films, and PET-MAD relaxed them, and then, with every mass set to 25 u, melted the middle of the stack at 5000 K, held it at 3200 K for 4.5 ps, cooled it to 1400 K in 9 ps and then to 100 K, and relaxed it. r²SCAN in our DFT code at 500 eV (PAW, Γ point, dipole correction) then relaxed it for up to 12 steps, towards 0.12 eV/Å. Atoms tagged 0 stayed where the potentials put them, and those tagged 2 moved as one body. The undoped stacks' and crystalline oxides' values were calculated beforehand in our DFT code, with the same PAW files. A threshold shift is the vacuum step of a blank, which is the same stack with a layer of HfO₂, less this stack's. The learned potential is poor for open 4f shells, so it melted Y in place of Dy, and only the DFT relaxation tells the two apart. There Dy is trivalent, with its 4f electrons held in the core, so their levels are left out of the gap.", "check_against_measurements": "This method missed its check: for six elements, differences between mean shifts were 0.32 V off, where 0.25 was allowed and predicting no change gives 0.44. That supports a large change's direction, and not its size. The other quantities are unchecked. No measured shift was compared for B. Measured with Dy alone, in other stacks: about −0.25 V from a 1 nm cap, of which an unknown share reached the interface (Van Elshocht et al., Journal of Vacuum Science and Technology B 27, 209, 2009).", "limits": "There is no silicon channel, gate metal or fixed charge, and the layer was put at the interface by hand. The potentials have no explicit long-range electrostatics. PET-MAD's energies favour large dipoles more than r²SCAN's do, so it probably exaggerates differences between layers. The slab's free faces can set its gap. The melt's height is fixed by an assumed volume for each oxide, which the added thickness mostly repeats.", "note": "This is one small glass. Its step scatters from glass to glass by 0.6 to 1.2 V, depending on the layer, so only the mean of many is a prediction. A state's shares are as our DFT code divides it among the atoms, and another division would give other shares.", "caution": "Some of these results are doubtful; see the notes after them.", "zero_of_the_shifts": "The blank only adds HfO₂ to HfO₂, which should shift nothing, yet its vacuum step lies 0.26 ± 0.05 V from that of the stack with no layer, for an unknown cause. So the zero of these shifts is unsure by about that much, and those from the blank were mostly more negative than the measured ones.", "threshold_shift_of_all_cells_V": {"mean": -0.361, "standard_error": 0.077, "cells": 128, "mean_from_the_stack_with_no_layer": -0.097}, "r2SCAN": {"vacuum_step_hafnia_less_silica_eV": -1.832, "slab_gap_eV": 4.057, "highest_filled_state_shares": {"O": 0.95, "Si": 0.03, "Hf": 0.01, "B": 0.0, "Dy": 0.01}, "lowest_empty_state_shares": {"O": 0.39, "Si": 0.0, "Hf": 0.6, "B": 0.0, "Dy": 0.0}, "threshold_shift_V": 0.816, "largest_force_left_eV_per_angstrom": 0.101, "dopants": {"B": {"effective_coordination_number": 3.14, "oxygen_bond_angstrom": 1.399, "share_of_its_oxygens_on_Si": 0.31, "share_of_its_oxygens_on_Hf": 0.54}, "Dy": {"effective_coordination_number": 4.88, "oxygen_bond_angstrom": 2.209, "share_of_its_oxygens_on_Si": 0.39, "share_of_its_oxygens_on_Hf": 0.56}}, "Si_O_Si_bridges": 42, "oxygens_on_one_Si": 12, "O_O_bonds": 0}, "structure_from_the_learned_potentials": {"cell_angstrom": [10.5, 10.5, 29.0], "elements": "O Si O O O Si Si Si Si O O Si O O O O Si O O O O O O Si O Si O O O O O Si O O O O Si O O Si O O Si O Si Si O O O Si Si Si Si O Si Si O Si O O O Si Si O O O O O O O O O O Hf O O O Hf Hf Hf O O O Hf O O O O Hf Hf Hf Hf O Hf Hf O O O O O Hf Hf O O O Hf Hf Hf O O O O O O O Hf O O O O O O O Hf O O Hf Hf Hf O O Hf O O O O Hf O O O O O O Hf O O O O O O O O B Dy O O B Dy Dy B O B Dy O", "tags": "10011101111111000001100011010111011110101011100001010001110100000111000122221112212121111111212211222121222122221112111221121212211122112211221211111111111111111111", "positions_angstrom": [[4.921, 10.127, 11.972], [4.524, 10.298, 5.896], [1.972, 4.996, 6.442], [3.308, 0.003, 9.913], [4.118, 5.98, 10.531], [4.121, 2.161, 15.144], [3.104, 3.962, 7.012], [9.928, 6.746, 12.323], [5.922, 9.078, 11.219], [1.017, 8.578, 10.194], [7.353, 1.727, 14.951], [0.891, 9.029, 11.747], [4.837, 0.66, 15.106], [7.631, 3.422, 10.683], [4.598, 0.019, 7.534], [3.506, 0.895, 5.233], [0.924, 6.164, 6.907], [7.426, 4.479, 6.289], [9.435, 8.549, 8.606], [0.161, 5.312, 12.497], [7.451, 9.529, 11.514], [1.912, 10.171, 6.838], [0.801, 6.593, 8.476], [9.848, 1.529, 6.24], [0.575, 7.811, 12.742], [7.876, 7.302, 14.754], [3.828, 8.836, 5.672], [8.442, 1.451, 12.106], [4.62, 3.964, 6.345], [2.95, 1.394, 12.174], [3.794, 3.486, 10.969], [10.458, 7.592, 9.456], [3.237, 8.404, 8.19], [4.199, 2.991, 13.712], [8.464, 3.776, 13.231], [5.06, 3.1, 16.083], [3.414, 0.013, 11.538], [7.57, 10.186, 7.489], [0.427, 5.113, 15.708], [2.565, 8.672, 6.716], [10.118, 10.03, 11.906], [9.697, 3.078, 6.647], [8.721, 3.027, 11.806], [5.7, 7.614, 11.818], [5.565, 6.071, 11.331], [2.15, 1.126, 6.116], [9.974, 0.565, 7.553], [9.91, 5.659, 6.523], [6.497, 2.114, 6.876], [3.173, 4.736, 10.091], [7.138, 0.727, 6.306], [8.686, 0.061, 11.349], [8.919, 4.444, 6.995], [8.658, 4.427, 8.613], [4.135, 9.626, 8.819], [7.311, 4.513, 9.531], [5.461, 9.105, 9.638], [3.223, 2.947, 12.371], [6.092, 4.233, 8.491], [2.328, 9.536, 12.221], [2.488, 2.455, 7.012], [8.942, 10.105, 8.371], [6.124, 3.7, 6.948], [1.508, 7.546, 6.233], [8.492, 1.073, 5.461], [6.822, 5.858, 10.277], [8.782, 0.355, 9.773], [9.636, 6.899, 10.702], [3.309, 4.565, 8.477], [6.03, 0.002, 5.36], [0.724, 1.404, 5.383], [1.6, 4.785, 10.551], [3.567, 2.691, 21.949], [5.317, 3.808, 22.231], [0.07, 5.218, 21.749], [5.31, 5.179, 23.7], [1.773, 4.089, 20.093], [7.018, 0.137, 19.468], [6.989, 5.432, 19.619], [7.07, 1.225, 23.34], [7.068, 10.468, 21.758], [6.359, 0.998, 17.642], [1.816, 10.428, 23.712], [5.3, 2.72, 18.241], [7.064, 7.942, 21.941], [5.44, 9.301, 19.996], [1.635, 9.261, 20.038], [7.044, 5.96, 15.054], [8.735, 7.83, 17.969], [3.581, 0.337, 19.772], [0.161, 5.417, 19.664], [1.844, 8.045, 18.329], [3.555, 5.219, 21.749], [6.627, 10.276, 15.873], [8.82, 3.806, 22.233], [8.814, 5.181, 23.7], [3.646, 1.346, 17.931], [5.344, 4.085, 20.022], [8.822, 10.429, 23.71], [5.317, 10.429, 23.713], [5.314, 9.059, 22.24], [3.577, 5.415, 19.596], [3.564, 10.467, 21.756], [3.492, 9.352, 18.407], [0.069, 2.692, 21.951], [3.56, 6.47, 23.334], [1.818, 3.809, 22.237], [0.071, 0.085, 19.574], [0.069, 10.469, 21.752], [0.063, 7.943, 21.944], [5.321, 2.372, 23.76], [1.81, 7.622, 23.764], [8.904, 3.936, 20.086], [8.884, 6.487, 19.565], [8.56, 1.639, 19.43], [3.568, 1.222, 23.34], [7.091, 8.731, 14.663], [0.174, 4.271, 17.919], [8.906, 7.572, 16.032], [1.82, 2.371, 23.767], [5.315, 7.619, 23.762], [7.214, 9.188, 17.932], [0.337, 6.55, 17.692], [7.062, 6.472, 23.329], [1.986, 9.119, 16.336], [7.06, 5.218, 21.745], [5.312, 7.978, 18.354], [8.815, 9.06, 22.236], [0.069, 1.22, 23.34], [1.832, 1.307, 19.939], [10.436, 9.074, 18.07], [3.551, 10.285, 16.538], [7.071, 2.693, 21.946], [8.81, 7.622, 23.761], [5.076, 9.005, 16.503], [1.778, 6.613, 19.815], [1.813, 9.06, 22.237], [3.563, 7.942, 21.95], [2.617, 1.662, 15.593], [3.641, 4.002, 18.174], [1.814, 5.18, 23.711], [8.818, 2.372, 23.767], [8.781, 9.523, 20.041], [0.063, 6.474, 23.334], [5.656, 5.054, 12.544], [8.648, 0.121, 15.979], [5.324, 1.419, 19.902], [6.891, 6.658, 17.999], [3.568, 6.861, 18.036], [0.4, 1.097, 17.816], [1.809, 3.673, 12.73], [7.297, 3.549, 18.492], [8.604, 1.34, 15.247], [1.82, 2.729, 18.253], [9.859, 1.836, 14.983], [5.294, 6.577, 19.919], [0.837, 4.296, 11.634], [0.269, 10.449, 16.074], [0.024, 3.76, 14.157], [8.294, 2.964, 19.284], [10.302, 3.263, 11.42], [0.31, 5.323, 17.0], [6.47, 4.114, 14.245], [8.705, 6.973, 13.334]]}, "structure_after_r2SCAN": {"cell_angstrom": [10.5, 10.5, 29.0], "elements": "O Si O O O Si Si Si Si O O Si O O O O Si O O O O O O Si O Si O O O O O Si O O O O Si O O Si O O Si O Si Si O O O Si Si Si Si O Si Si O Si O O O Si Si O O O O O O O O O O Hf O O O Hf Hf Hf O O O Hf O O O O Hf Hf Hf Hf O Hf Hf O O O O O Hf Hf O O O Hf Hf Hf O O O O O O O Hf O O O O O O O Hf O O Hf Hf Hf O O Hf O O O O Hf O O O O O O Hf O O O O O O O O B Dy O O B Dy Dy B O B Dy O", "tags": "10011101111111000001100011010111011110101011100001010001110100000111000122221112212121111111212211222121222122221112111221121212211122112211221211111111111111111111", "positions_angstrom": [[4.891, 10.112, 11.967], [4.524, 10.298, 5.896], [1.972, 4.996, 6.442], [3.283, -0.016, 9.903], [4.107, 5.973, 10.522], [4.127, 2.108, 15.029], [3.104, 3.962, 7.012], [9.908, 6.698, 12.263], [5.907, 9.075, 11.214], [1.003, 8.566, 10.191], [7.368, 1.676, 14.841], [0.868, 8.995, 11.743], [4.848, 0.616, 14.971], [7.612, 3.395, 10.656], [4.598, 0.019, 7.534], [3.506, 0.895, 5.233], [0.924, 6.164, 6.907], [7.426, 4.479, 6.289], [9.435, 8.549, 8.606], [0.153, 5.275, 12.422], [7.432, 9.532, 11.514], [1.912, 10.171, 6.838], [0.801, 6.593, 8.476], [9.848, 1.529, 6.24], [0.541, 7.765, 12.715], [7.865, 7.233, 14.665], [3.828, 8.836, 5.672], [8.442, 1.44, 12.091], [4.62, 3.964, 6.345], [2.891, 1.362, 12.132], [3.785, 3.455, 10.915], [10.451, 7.588, 9.438], [3.237, 8.404, 8.19], [4.2, 2.948, 13.615], [8.475, 3.768, 13.178], [5.076, 3.034, 15.966], [3.384, -0.02, 11.523], [7.57, 10.186, 7.489], [0.502, 5.115, 15.563], [2.565, 8.672, 6.716], [10.102, 10.005, 11.926], [9.697, 3.078, 6.647], [8.72, 3.004, 11.758], [5.687, 7.608, 11.802], [5.558, 6.069, 11.307], [2.15, 1.126, 6.116], [9.974, 0.565, 7.553], [9.91, 5.659, 6.523], [6.497, 2.114, 6.876], [3.17, 4.73, 10.073], [7.138, 0.727, 6.306], [8.679, 0.044, 11.348], [8.919, 4.444, 6.995], [8.658, 4.427, 8.613], [4.135, 9.626, 8.819], [7.308, 4.511, 9.523], [5.462, 9.112, 9.632], [3.202, 2.91, 12.302], [6.092, 4.233, 8.491], [2.31, 9.493, 12.216], [2.488, 2.455, 7.012], [8.942, 10.105, 8.371], [6.124, 3.7, 6.948], [1.508, 7.546, 6.233], [8.492, 1.073, 5.461], [6.826, 5.858, 10.268], [8.795, 0.342, 9.779], [9.617, 6.876, 10.656], [3.309, 4.565, 8.477], [6.03, 0.002, 5.36], [0.724, 1.404, 5.383], [1.592, 4.763, 10.5], [3.593, 2.649, 21.788], [5.343, 3.766, 22.069], [0.096, 5.176, 21.588], [5.336, 5.137, 23.538], [1.797, 4.044, 19.936], [7.044, 0.085, 19.318], [7.027, 5.38, 19.46], [7.096, 1.183, 23.179], [7.094, 10.426, 21.597], [6.381, 0.937, 17.507], [1.842, 10.387, 23.551], [5.33, 2.667, 18.102], [7.09, 7.9, 21.78], [5.459, 9.255, 19.841], [1.664, 9.221, 19.879], [7.019, 5.908, 14.994], [8.776, 7.788, 17.84], [3.611, 0.292, 19.613], [0.203, 5.383, 19.513], [1.871, 8.007, 18.168], [3.581, 5.177, 21.588], [6.654, 10.227, 15.729], [8.847, 3.765, 22.072], [8.84, 5.139, 23.539], [3.677, 1.303, 17.788], [5.384, 4.041, 19.871], [8.848, 10.387, 23.549], [5.344, 10.388, 23.552], [5.341, 9.018, 22.079], [3.609, 5.381, 19.437], [3.59, 10.425, 21.595], [3.516, 9.305, 18.253], [0.096, 2.65, 21.79], [3.587, 6.428, 23.173], [1.844, 3.767, 22.076], [0.097, 0.045, 19.419], [0.095, 10.427, 21.591], [0.089, 7.901, 21.783], [5.347, 2.33, 23.599], [1.836, 7.58, 23.603], [8.921, 3.89, 19.923], [8.922, 6.444, 19.431], [8.577, 1.592, 19.282], [3.595, 1.18, 23.179], [7.103, 8.669, 14.556], [0.215, 4.243, 17.763], [8.92, 7.484, 15.916], [1.846, 2.329, 23.606], [5.341, 7.577, 23.601], [7.244, 9.137, 17.794], [0.362, 6.527, 17.553], [7.088, 6.43, 23.168], [2.003, 9.077, 16.193], [7.086, 5.176, 21.584], [5.35, 7.924, 18.201], [8.841, 9.018, 22.075], [0.095, 1.178, 23.179], [1.865, 1.268, 19.785], [10.465, 9.062, 17.907], [3.573, 10.222, 16.395], [7.097, 2.651, 21.785], [8.837, 7.58, 23.6], [5.104, 8.96, 16.368], [1.81, 6.579, 19.668], [1.839, 9.018, 22.076], [3.589, 7.9, 21.789], [2.622, 1.617, 15.486], [3.678, 3.962, 18.036], [1.84, 5.138, 23.55], [8.845, 2.33, 23.606], [8.813, 9.472, 19.893], [0.089, 6.432, 23.173], [5.641, 5.034, 12.503], [8.68, 0.053, 15.83], [5.353, 1.376, 19.764], [6.933, 6.616, 17.861], [3.598, 6.824, 17.889], [0.398, 1.091, 17.688], [1.798, 3.645, 12.669], [7.326, 3.496, 18.322], [8.622, 1.288, 15.123], [1.852, 2.688, 18.11], [9.87, 1.804, 14.874], [5.329, 6.528, 19.765], [0.827, 4.268, 11.57], [0.304, 10.458, 15.943], [0.035, 3.723, 14.071], [8.314, 2.915, 19.122], [10.296, 3.229, 11.358], [0.355, 5.303, 16.854], [6.471, 4.071, 14.167], [8.666, 6.894, 13.246]]}, "notes_on_the_results": {"known_limit": "Where our DFT code holds a lanthanide's 4f shell in the core, it uses pslibrary's PAW files with an added f projector. That projector was set by agreement with VASP, so a repeat in VASP isn't wholly independent. "}, "run_times": ["melt and quench of 2 cells with the learned potential PET-MAD, 64 runs (164 atoms): 2,063 to 5,415 s each on 4 vCPUs (AMD EPYC, Intel Xeon).", "r²SCAN relaxation in our DFT code, 128 runs (164 atoms): 121 to 945 s each on 16 vCPUs (AMD EPYC, Intel Xeon).", "HSE06 single point in our DFT code, 4 runs (164 atoms): 488 to 1,310 s each on 16 vCPUs (AMD EPYC, Intel Xeon)."]}